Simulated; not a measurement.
{"formula": "Sr5Au2", "space_group": "C2/c", "property": "Bader charges", "method": {"name": "r²SCAN, with Bader's analysis of the density", "program": "our DFT code", "known_error": "In our tests on over 100 crystals, our DFT code's and VASP's mean charges of an element differed by 0.01 e in the median, and by about 0.3 e at most, in perchlorates, where our DFT code's match a calculation with all the electrons."}, "notes": ["Sites are numbered by element in the order of the structure's list, and are given only where an element's atoms differ by 0.05 e or more.", "A Bader charge is not an oxidation state: in a salt it's usually smaller, and in an alloy it also counts how the atoms share the space.", "Our own script averages the atoms' charges, and gives any maximum of the density on a bond between two like atoms of a non-metal or metalloid to those atoms.", "Electrons between the atoms, as in an electride, count as an atom's unless the density has a maximum there.", "The values leave out spin–orbit coupling."], "values": {"mean_charges_e": {"Sr": 1.01, "Au": -2.52}, "charges_of_unlike_sites_e": {"Sr1": 1.18, "Sr2": 0.99, "Sr3": 0.94}, "mean_basin_volumes_Å3": {"Sr": 30.7, "Au": 60.8}}, "structure": {"cell": {"a": 18.3, "b": 7.403, "c": 8.189, "beta": 97.64}, "sites": [["Sr", "4e", 0, 0.0697, 0.25], ["Sr", "8f", 0.0937, 0.4067, 0.9156], ["Sr", "8f", 0.2144, 0.0793, 0.3158], ["Au", "8f", 0.112, 0.2052, 0.5837]], "relaxed_in": "r²SCAN", "starting_structure": "a calculated one, made by putting other elements into a structure from the Materials Project or the Crystallography Open Database and relaxing it with the learned potential PET-OMat"}, "ground_state": {"method": "r²SCAN", "program": "our DFT code", "energy_above_hull_meV_per_atom": 0, "magnetic_order": "none"}, "run_times": {"this_property": ["Our DFT code, r²SCAN single point with Bader charges (14 atoms, 192 k-points): 27 s on 16 vCPUs (AMD EPYC)."]}}